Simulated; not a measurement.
{"formula": "BaIrO3", "space_group": "C2/m", "property": "band gap", "method": {"name": "HSE06, without phonons or spin–orbit coupling", "program": "dft", "known_error": "We have no test on such magnets, and in our tests on 44 magnetic insulators of 3d metals HSE06 missed the measured gap by 0.7 eV on average."}, "notes": ["In our tests on eight semiconductors of Ru or Ir, HSE06's gaps were 0.3 eV wider than measured on average, and r²SCAN's were the nearer in six.", "HSE06 with spin–orbit coupling isn't set up here for magnets.", "Spin–orbit coupling, which is left out, may change this gap.", "An atomic sphere holds only a third to three quarters of a 4d or 5d ion's spin.", "Coordinates of k are in the reciprocal axes of the conventional cell.", "The remaining notes are on the crystal's structure and ground state.", "A real form can lie above another if it is made at high pressure or temperature. DFT can also misrank two forms, as r²SCAN puts rutile above anatase, and hcp Co above bcc.", "Without a U, r²SCAN can turn an insulating oxide or halide with moments into a metal.", "r²SCAN can give a metal moments that are too large, or that the real one lacks, and can choose the wrong order."], "caution": "Some of these results are doubtful; see the notes after them.", "values": {"band_gap_eV": 0.53, "gap_type": "direct", "valence_top_at": "zone-boundary point k = (0.5, 0.5, 0)", "conduction_bottom_at": "zone-boundary point k = (0.5, 0.5, 0)", "least_direct_gap_eV": 0.53, "band_gap_with_spin_orbit_eV": null, "sizes_of_the_largest_moments_within_atomic_spheres_μB": {"Ir": 0.49, "O": 0.15}}, "measured": ["Measured on BaIrO3 (9R, C2/m): optical gap 0.15 eV (single crystal, approximate, gap opening below the 180 K magnetic transition)."], "structure": {"cell": {"a": 10.083, "b": 5.759, "c": 14.894, "beta": 103.37}, "sites": [["Ba", "4i", 0.1339, 0, 0.426], ["Ba", "4i", 0.2708, 0, 0.7488], ["Ba", "4i", 0.3525, 0, 0.0765], ["Ir", "2a", 0, 0, 0], ["Ir", "2d", 0, 0.5, 0.5], ["Ir", "4i", 0.0366, 0, 0.174], ["Ir", "4i", 0.4222, 0, 0.3257], ["O", "4i", 0.1425, 0, 0.9239], ["O", "4i", 0.2146, 0, 0.27], ["O", "4i", 0.3855, 0, 0.596], ["O", "8j", 0.0471, 0.251, 0.7616], ["O", "8j", 0.1023, 0.232, 0.0935], ["O", "8j", 0.1137, 0.2601, 0.5836]], "relaxed_in": "r²SCAN", "starting_structure": "a measured one from the Crystallography Open Database"}, "ground_state": {"method": "r²SCAN", "program": "dft", "energy_above_hull_meV_per_atom": 11, "band_gap_eV": 0.0, "band_gap_with_spin_orbit_eV": 0.0, "magnetic_order": "antiferromagnetic", "kind_of_order_is_decided_in_this_method": false}, "notes_on_the_results": {"notes": ["The conduction bands are as low at a point near k = (0.8, 0.4, −0.3), to within 0.01 eV.", "HSE06 can hold up moments and open a false gap in a compound of a 4d or 5d metal that is really a metal, as many ruthenates and molybdates are.", "The structure was relaxed as a metal's, since r²SCAN leaves it no gap.", "The remaining notes are on the crystal's structure and ground state.", "The crystal lies 11 meV per atom above another structure of this formula, one from our own calculations in space group Pnma.", "The magnetic order is undecided, since the lowest states are too close to rank with confidence."]}, "run_times": {"this_property": ["HSE06 single point with band energies, 3 runs (30 atoms, 50 k-points, bands at 7 k-points, spin-polarised): 10 to 19 min each on 32 vCPUs, summing to 40 min.", "PBEsol+U single point, 8 runs (30 atoms, 9 k-points, spin-polarised): 1.7 to 2.6 min each on 4 vCPUs (Intel Xeon), summing to 17 min.", "PBEsol+U single point, 7 runs (30 atoms, 9 k-points, spin-polarised): 64 s to 1.8 min each on 16 vCPUs, summing to 11 min.", "PBEsol+U search for the lowest filling of the orbitals (30 atoms, 9 k-points, spin-polarised, light settings): 7.8 min on 4 vCPUs (Intel Xeon).", "Together these used 26 vCPU-hours."]}}